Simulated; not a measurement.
{"formula": "SrCu5P3", "space_group": "Cmcm", "property": "plasma frequency and Fermi velocity", "method": {"name": "r²SCAN", "program": "The DFT code and BoltzTraP2 26.3.1", "known_error": "In our tests on 28 metals, its plasma frequencies missed the measured ones by 13% in the median and were mostly too high, most of all in the magnets Fe and FeSn, at 1.7 and 2.6 times the measured."}, "notes": ["BoltzTraP2 interpolated the bands from 949 irreducible k-points. The sums over the Fermi surface are at 300 K, without spin–orbit coupling. The plasma frequency is Drude's, unscreened. All electrons are taken to have one mean free path λ, which isn't calculated. Correlations that make electrons heavier are left out."], "structure": {"cell": {"a": 3.797, "b": 12.123, "c": 11.791}, "sites": [["Sr", "4c", 0, 0.1629, 0.25], ["Cu", "4a", 0, 0, 0], ["Cu", "8f", 0, 0.1926, 0.5646], ["Cu", "8f", 0, 0.4456, 0.1457], ["P", "4c", 0, 0.8802, 0.25], ["P", "8f", 0, 0.3803, 0.5459]], "relaxed_in": "r²SCAN", "starting_structure": "a calculated one from the Alexandria database"}, "values": {"plasma_frequency_eV": 3.43, "rms_fermi_velocity_1e5_m_per_s": 4.44, "resistivity_times_mean_free_path_1e-16_ohm_m2": 19.9, "lowest_plasma_frequency_eV": 2.21, "highest_plasma_frequency_eV": 4.32, "resistivity_times_mean_free_path_along_best_axis_1e-16_ohm_m2": 12.7, "resistivity_times_mean_free_path_along_worst_axis_1e-16_ohm_m2": 41.7}, "ground_state": {"method": "r²SCAN", "program": "dft", "energy_above_hull_meV_per_atom": 0, "magnetic_order": "none"}, "notes_on_the_results": {"notes": ["The plasma frequency is 4.32 eV along a, 3.42 along b and 2.21 along c, with a root mean square of 3.43. On their own k-mesh, these sums have 0.34 states per eV and atom at the Fermi level.", "The resistivity times λ is 12.7 × 10⁻¹⁶ Ω m² along a, 20.6 along b and 41.7 along c, with a harmonic mean of 19.9."]}, "run_times": {"this_property": ["r²SCAN single point with band energies, 4 runs (18 atoms, 192 k-points): from 47 s (bands at 66 k-points) to 3.6 min (bands at 320 k-points) on 4 vCPUs, summing to 7.9 min.", "r²SCAN single point with band energies, 3 runs (18 atoms, 192 k-points): from 4 s (bands at 320 k-points) to 4 s (bands at 474 k-points) on one H100 GPU, summing to 11 s.", "r²SCAN single point with band energies (18 atoms, 192 k-points, bands at 475 k-points): 69 s on 16 vCPUs (AMD EPYC).", "BoltzTraP2, band interpolation and Boltzmann transport, 4 runs (18 atoms, 8 bands): from 5 s (66 irreducible k-points) to 9 s (949 irreducible k-points) on 4 vCPUs, summing to 25 s.", "Together these used 52 vCPU-minutes and 11 s of an H100."]}}